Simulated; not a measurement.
{"formula": "Rb3Bi2InS6", "space_group": "C2/m", "property": "refractive index and optical absorption", "method": {"name": "r²SCAN with spin–orbit coupling, by independent particles, with the shift that would give HSE06's gap without the coupling, and without excitons, local fields or phonons", "program": "dft", "known_error": "In our tests it missed 15 measured gaps of compounds of Tl, Pb or Bi by 0.4 eV on average, mostly too low, and eight refractive indices were 4% too high."}, "notes": ["Each transition is smeared by 0.1 eV, which limits how well an onset is placed.", "The remaining notes are on the crystal's structure and ground state.", "Without spin–orbit coupling, the gap in r²SCAN+rVV10 of a compound of Pb, Bi or Po can be far wider than the real one, as it is in PbTe and Bi₂Te₃.", "With spin–orbit coupling a gap in r²SCAN+rVV10 is usually too narrow, so it needn't be nearer the real one than the gap without."], "caution": "Some of these results are doubtful; see the notes after them.", "values": {"refractive_index_at_long_wavelengths": 2.66, "electronic_permittivity": 7.1, "refractive_index_at_589_nm": 3.09, "refractive_index_at_589_nm_by_polarisation": {"perpendicular to the ab plane": 2.78, "along a": 3.23, "along b": 3.23}, "birefringence_at_long_wavelengths": 0.259, "birefringence_at_589_nm": 0.448, "abbe_number": null, "onset_of_direct_absorption_at_1_per_μm_eV": 2.31, "onset_above_band_gap_eV": 0.41, "onset_of_direct_absorption_at_10_per_μm_eV": 2.5, "direct_absorption_at_589_nm_per_μm": 0.045, "efficiency_of_an_ideal_solar_cell_0.5_μm_thick_by_direct_absorption_percent": 13.7}, "structure": {"cell": {"a": 7.048, "b": 12.198, "c": 7.975, "beta": 107.18}, "sites": [["Rb", "2a", 0, 0, 0], ["Rb", "4g", 0, 0.3276, 0], ["Bi", "4h", 0, 0.166, 0.5], ["In", "2d", 0, 0.5, 0.5], ["S", "4i", 0.2503, 0, 0.6988], ["S", "8j", 0.2232, 0.342, 0.696]], "relaxed_in": "r²SCAN+rVV10", "starting_structure": "a calculated one from the Alexandria database"}, "ground_state": {"method": "r²SCAN+rVV10", "program": "dft", "energy_above_hull_meV_per_atom": 26, "magnetic_order": "none"}, "notes_on_the_results": {"notes": ["Every transition is moved up by 0.35 eV, which without the coupling would make the least direct gap 2.43 eV, as in HSE06. The coupling narrows r²SCAN's least direct gap by 0.50 eV, to 1.58 eV, which the shift makes 1.93 eV. It narrows r²SCAN's band gap by 0.50 eV, and the same change turns the 2.40 eV in HSE06 into 1.90 eV.", "Direct absorption that is under 1 per μm, but can still matter in a thick piece, begins at the least direct gap of 1.93 eV. The absorption at 589 nm is rough: near that height above the edge, a sum on this k-mesh without the coupling is up to 60% off the converged absorption. The absorption that is given below without the coupling is the converged one.", "The polarisations' onsets lie close together: their spread, from where one reaches 1 per μm to where all do, is 0.02 eV.", "Up to 9 eV, the mean ε₂, smoothed by 0.1 eV, has peaks of 8.5 at 3.4 eV, 10 at 4.9 eV and 5.1 at 7.3 eV.", "Light of 589 nm lies above the direct gap, so the index there is the real part of a complex one, which we haven't tested and which can change fast with the wavelength. The mean index rises by 0.5815 from 656 to 486 nm, for an Abbe number of 3.6, which doesn't count, since the crystal absorbs at or near those wavelengths.", "Sunlight (AM1.5G) offers 16.9 mA/cm² above the band gap of 1.90 eV, of which a film 500 nm thick on a mirror, with no reflection at its front, absorbs 9.4. With only the radiative loss of a perfect absorber with that gap, a film's efficiency would be 13.7%.", "Without the coupling, by the same functional and shift, absorption would reach 1 per μm at 2.94 eV, which is 0.54 eV above its band gap of 2.40 eV; the spread between polarisations would be 0.16 eV; the index at 589 nm would be 2.82; a film's efficiency would be 4.8%."]}, "run_times": {"this_property": ["r²SCAN single point, 2 runs (12 atoms): 17 s (30 k-points) and 21 s (108 k-points) on 4 vCPUs (Intel Xeon).", "r²SCAN single point with band energies (12 atoms, 30 k-points, bands at 76 k-points): 14 s on 16 vCPUs (Intel Xeon).", "r²SCAN single point with band energies, 2 runs (12 atoms, 30 k-points): 12 s (bands at 10 k-points) and 31 s (bands at 41 k-points) on 4 vCPUs (Intel Xeon).", "HSE06 single point with band energies (12 atoms, 30 k-points, bands at 6 k-points): 21 s on 16 vCPUs (Intel Xeon).", "r²SCAN+SOC single point with band energies (12 atoms, 30 k-points, with a search for the band edges over many further k-points): 29 s on 16 vCPUs (Intel Xeon).", "r²SCAN+SOC single point with independent-particle optics (12 atoms, 36 k-points, 972-point k-mesh for the optics, 224 bands): 8.5 min on 16 vCPUs (Intel Xeon).", "r²SCAN single point with independent-particle optics (12 atoms, 36 k-points, 972-point k-mesh for the optics, 112 bands): 65 s on 16 vCPUs (Intel Xeon).", "r²SCAN single point with independent-particle optics (12 atoms, 60 k-points, 30-point k-mesh for the optics, 112 bands, k·p interpolation between the k-points): 2.0 min on 4 vCPUs (Intel Xeon).", "Together these used 3.1 vCPU-hours."]}}